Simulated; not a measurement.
{"material": "CuSe₂ on H-terminated diamond(001)", "family": "contacts to diamond", "design": {"semiconductor": "diamond", "face": "(001)", "contact": "CuSe2", "termination": "H"}, "name": "CuSe₂ on H-terminated diamond(001)", "semiconductor": "diamond", "semiconductor_face": "(001)", "contact": "CuSe2", "contact_structure": "relaxed from COD 4105298", "contact_space_group": "Pnnm", "spin": "none, so any magnetic order is left out", "terminating_element": "H", "segregated_element": null, "method": "Periodic cells of alternating semiconductor and contact, each with two interfaces and its own orientation of the contact, which takes the strain. The learned potential PET-MAD chose each cell's endings and arrangement. Our DFT code then relaxed all but the semiconductor's middle in r²SCAN (PAW, 480 eV). A barrier joins r²SCAN's Fermi level to the bulk's HSE06 band edges through the electrostatic potential in that middle, with spin–orbit coupling in the valence edge. It and the interface energy are means of the cell's two interfaces. The interface energy is against the bulk semiconductor and the strained contact, whose strain energy is the learned potential's, at the chemical potentials given, which are in the middle of any range that is left free, and against the pure element for any added atoms. That with no reservoir has each cell at the potentials that favour it least, of those that the two crystals allow. A relaxation has settled once its forces are under 0.12 eV/Å and the next step promises under 0.03 eV, or once they are under 0.35 eV/Å and two steps have gained under 0.03 eV.", "check_against_measurements": {"summary": "This method failed its comparison with measurements on such contacts. Against published hole barriers of 38 contacts on bare or terminated diamond, it was 0.62 eV off (root mean square), and 0.31 eV too high on average. The difference between two contacts or terminations was 0.66 eV off, which ties with the 0.67 eV of predicting none. Compounds and interface energies are unchecked. That comparison came before terminated faces were made to keep their order, and a rerun of most of those cases was no better. The calculated gap is 5.30 eV, against a measured 5.47 (as quoted by Baumann and Nemanich, Journal of Applied Physics 83, 2072, 1998). So these values are this method's, and aren't known to be a real contact's.", "properties": {}}, "notes": ["with one cell, the barrier is that of the arrangement found, and another search could give a different one", "every interface is clean and at 0 K; the search lets the outer 3 to 4 Å of each crystal mix, which for a reactive metal can take up most or all of the contact, as that may be only 11 Å thick", "the search is short and can miss the lowest arrangement, and the barriers have no image lowering or band bending", "the k-mesh is shifted to leave out the zone's centre, so states at a band's very edge aren't sampled; a negative barrier means that the Fermi level lies in the band, and its size is rough", "VASP supplied the band edges' small steps from the k-mesh to the true extrema, and the spin–orbit shift", "each face has one terminating atom for each of its outer atoms, and the search favoured arrangements that keep that layer on it under the contact"], "caution": "Some of these results are doubtful; see the notes after them.", "electron_barrier_eV": 4.88, "hole_barrier_eV": 0.41, "hse06_band_gap_eV": 5.3, "interface_energy_J_per_m2": 0.34, "interface_energy_with_no_reservoir_J_per_m2": 0.34, "values_are": "means over the cells", "cells_without_a_result": 0, "barrier_standard_error_eV": 0.14, "barrier_standard_error_is": "from the 0.14 eV by which such a contact's cells usually scatter", "chemical_potentials_against_the_elements_eV": {"C": 0.0, "Cu": -0.2, "Se": -0.1}, "cells": [{"contact_face": "(010)", "contact_strains_percent": [0.2, 0.1], "area_angstrom2": 38.0, "formula": "C132H12Cu10Se20", "electron_barrier_eV": 4.88, "hole_barrier_eV": 0.41, "interface_energy_J_per_m2": 0.34, "rough_electron_barriers_at_the_semiconductors_upper_and_lower_faces_from_the_field_in_its_middle_eV": [4.83, 4.93], "k_mesh": [6, 4, 1], "largest_force_eV_per_angstrom": 0.213, "relaxation_settled": true, "thickest_mixed_layer_angstrom": 0.0, "contact_atoms": 30, "contact_atoms_over_3.6_angstrom_from_the_semiconductors": 30, "structure_from_the_learned_potential": {"lattice_angstrom": [[5.035, 0.0, 0.0], [0.0, 7.553, 0.0], [-1.799, -0.799, 39.819]], "species": ["Se", "Se", "Se", "Se", "Cu", "Cu", "Se", "Se", "H", "H", "H", "H", "H", "H", "C", "C", "C", "C", "C", "C", "C", "C", "C", "C", "C", "C", "C", "C", "C", "C", "C", "C", "C", "C", "C", "C", "C", "C", "C", "C", "C", "C", "C", "C", "C", "C", "C", "C", "C", "C", "C", "C", "C", "C", "C", "C", "C", "C", "C", "C", "C", "C", "C", "C", "C", "C", "C", "C", "C", "C", "C", "C", "C", "C", "C", "C", "C", "C", "C", "C", "C", "C", "C", "C", "C", "C", "C", "C", "C", "C", "C", "C", "C", "C", "C", "C", "C", "C", "C", "C", "C", "C", "C", "C", "C", "C", "C", "C", "C", "C", "C", "C", "C", "C", "C", "C", "C", "C", "C", "C", "C", "C", "C", "C", "C", "C", "C", "C", "C", "C", "C", "C", "C", "C", "C", "C", "C", "C", "C", "C", "C", "C", "C", "C", "C", "C", "H", "H", "H", "H", "H", "H", "Se", "Se", "Cu", "Cu", "Se", "Se", "Se", "Se", "Cu", "Cu", "Se", "Se", "Se", "Se", "Cu", "Cu", "Se", "Se", "Se", "Se", "Cu", "Cu"], "cartesian_positions_angstrom": [[1.872, 3.367, -15.668], [1.872, 7.143, -15.664], [4.325, 5.26, -13.716], [4.321, 1.482, -13.718], [0.937, 3.373, -13.379], [0.942, 7.15, -13.371], [2.294, 1.485, -12.492], [2.3, 5.257, -12.49], [1.249, 6.299, -9.834], [1.247, 1.258, -9.826], [3.785, 1.259, -9.825], [3.796, 6.295, -9.833], [3.784, 3.777, -9.832], [1.257, 3.776, -9.83], [4.228, 1.264, -8.829], [0.811, 6.293, -8.836], [0.807, 1.259, -8.827], [4.23, 6.298, -8.831], [4.224, 3.774, -8.832], [0.811, 3.779, -8.833], [3.873, 2.517, -8.012], [1.168, -0.002, -8.021], [1.163, 2.522, -8.016], [3.875, 5.034, -8.018], [1.172, 5.04, -8.02], [3.876, 0.003, -8.014], [2.517, 2.517, -7.204], [2.522, 5.038, -7.206], [2.518, 0.003, -7.208], [0.002, 2.513, -7.024], [5.045, 7.551, -7.028], [5.042, 5.037, -7.032], [2.519, 3.778, -6.279], [2.52, 1.255, -6.277], [2.522, 6.299, -6.281], [5.038, 1.254, -6.174], [0.0, 3.78, -6.179], [5.037, 6.294, -6.176], [1.276, 1.256, -5.336], [3.765, 3.777, -5.34], [3.766, 1.257, -5.335], [1.271, 3.778, -5.339], [1.275, 6.293, -5.337], [3.766, 6.294, -5.34], [1.273, -0.001, -4.45], [1.275, 2.516, -4.449], [3.765, 5.038, -4.45], [3.76, -0.003, -4.45], [3.761, 2.518, -4.447], [1.272, 5.035, -4.447], [2.518, 0.0, -3.561], [2.518, 2.518, -3.561], [2.518, 5.036, -3.561], [0.0, 0.0, -3.561], [0.0, 2.518, -3.561], [0.0, 5.036, -3.561], [2.518, 1.259, -2.67], [2.518, 3.777, -2.67], [2.518, 6.294, -2.67], [0.0, 1.259, -2.67], [0.0, 3.777, -2.67], [5.036, 6.294, -2.67], [3.777, 6.294, -1.78], [3.777, 1.259, -1.78], [3.777, 3.777, -1.78], [1.259, 6.294, -1.78], [1.259, 1.259, -1.78], [1.259, 3.777, -1.78], [3.777, 7.553, -0.89], [3.777, 2.518, -0.89], [3.777, 5.036, -0.89], [1.259, 7.553, -0.89], [1.259, 2.518, -0.89], [1.259, 5.036, -0.89], [0.0, 5.036, 0.0], [0.0, 0.0, 0.0], [0.0, 2.518, 0.0], [2.518, 5.036, 0.0], [2.518, 0.0, 0.0], [2.518, 2.518, 0.0], [0.0, 6.294, 0.89], [0.0, 1.259, 0.89], [0.0, 3.777, 0.89], [2.518, 6.294, 0.89], [2.518, 1.259, 0.89], [2.518, 3.777, 0.89], [1.259, 3.777, 1.78], [1.259, 6.294, 1.78], [1.259, 1.259, 1.78], [3.777, 3.777, 1.78], [3.777, 6.294, 1.78], [3.777, 1.259, 1.78], [1.259, 5.036, 2.67], [1.259, 7.553, 2.67], [1.259, 2.518, 2.67], [3.777, 5.036, 2.67], [3.777, 7.553, 2.67], [3.777, 2.518, 2.67], [2.518, 2.518, 3.561], [2.518, 5.036, 3.561], [2.518, 0.0, 3.561], [5.036, 2.518, 3.561], [5.036, 5.036, 3.561], [5.036, 0.0, 3.561], [2.522, 1.259, 4.445], [2.52, 3.78, 4.444], [2.517, 6.292, 4.445], [0.001, 3.776, 4.455], [-0.0, 1.261, 4.457], [0.001, 6.292, 4.456], [3.764, 3.78, 5.341], [1.275, 1.258, 5.338], [3.764, 1.26, 5.339], [1.273, 3.777, 5.34], [3.763, 6.29, 5.34], [1.274, 6.29, 5.34], [1.273, 2.518, 6.228], [3.763, 2.517, 6.228], [1.273, 7.55, 6.226], [1.272, 5.034, 6.233], [3.76, 5.035, 6.23], [3.76, 0.0, 6.225], [0.002, 2.519, 7.068], [0.0, 7.553, 7.063], [-0.003, 5.037, 7.07], [2.514, 2.513, 7.174], [2.517, 5.036, 7.174], [2.516, 7.552, 7.17], [-0.004, 6.299, 7.92], [0.003, 1.258, 7.916], [-0.003, 3.774, 7.921], [2.516, 1.257, 8.095], [2.514, 3.775, 8.097], [2.515, 6.295, 8.1], [3.87, 6.295, 8.909], [3.868, 3.78, 8.905], [3.87, 1.26, 8.906], [1.161, 3.776, 8.907], [1.164, 1.26, 8.907], [1.159, 6.298, 8.909], [4.225, 0.002, 9.717], [0.802, 0.003, 9.715], [4.222, 5.037, 9.723], [0.806, 5.034, 9.72], [0.81, 2.52, 9.728], [4.226, 2.522, 9.717], [3.779, 7.557, 10.714], [1.238, 0.006, 10.714], [3.786, 5.036, 10.724], [1.242, 5.027, 10.72], [1.238, 2.529, 10.733], [3.797, 2.517, 10.721], [2.706, 4.459, 13.413], [2.706, 0.692, 13.415], [4.054, 6.353, 14.302], [4.066, 2.577, 14.311], [0.683, 4.463, 14.644], [0.682, 0.683, 14.645], [3.126, 6.349, 16.588], [3.125, 2.572, 16.59], [1.569, 4.463, 17.226], [1.568, 0.686, 17.226], [0.009, 2.57, 17.948], [0.009, 6.347, 17.947], [2.535, 4.461, 19.668], [2.535, 0.684, 19.668], [4.115, 2.573, 20.373], [4.115, 6.35, 20.373], [0.661, 4.458, 21.075], [0.662, 0.681, 21.077], [3.188, 2.571, 22.794], [3.188, 6.347, 22.797], [1.629, 4.461, 23.512], [1.628, 0.683, 23.514]]}, "structure_relaxed_in_r2scan": {"lattice_angstrom": [[5.035, 0.0, 0.0], [0.0, 7.553, 0.0], [-1.794, -0.798, 39.939]], "species": ["Se", "Se", "Se", "Se", "Cu", "Cu", "Se", "Se", "H", "H", "H", "H", "H", "H", "C", "C", "C", "C", "C", "C", "C", "C", "C", "C", "C", "C", "C", "C", "C", "C", "C", "C", "C", "C", "C", "C", "C", "C", "C", "C", "C", "C", "C", "C", "C", "C", "C", "C", "C", "C", "C", "C", "C", "C", "C", "C", "C", "C", "C", "C", "C", "C", "C", "C", "C", "C", "C", "C", "C", "C", "C", "C", "C", "C", "C", "C", "C", "C", "C", "C", "C", "C", "C", "C", "C", "C", "C", "C", "C", "C", "C", "C", "C", "C", "C", "C", "C", "C", "C", "C", "C", "C", "C", "C", "C", "C", "C", "C", "C", "C", "C", "C", "C", "C", "C", "C", "C", "C", "C", "C", "C", "C", "C", "C", "C", "C", "C", "C", "C", "C", "C", "C", "C", "C", "C", "C", "C", "C", "C", "C", "C", "C", "C", "C", "C", "C", "H", "H", "H", "H", "H", "H", "Se", "Se", "Cu", "Cu", "Se", "Se", "Se", "Se", "Cu", "Cu", "Se", "Se", "Se", "Se", "Cu", "Cu", "Se", "Se", "Se", "Se", "Cu", "Cu"], "cartesian_positions_angstrom": [[1.89, 3.374, -15.741], [1.889, 7.149, -15.74], [4.356, 5.26, -13.699], [4.36, 1.484, -13.705], [0.935, 3.372, -13.422], [0.938, 7.145, -13.421], [2.31, 1.485, -12.535], [2.307, 5.257, -12.524], [1.24, 6.294, -9.842], [1.24, 1.255, -9.832], [3.802, 1.26, -9.843], [3.8, 6.296, -9.839], [3.798, 3.774, -9.84], [1.234, 3.781, -9.84], [4.224, 1.258, -8.834], [0.812, 6.294, -8.836], [0.812, 1.256, -8.826], [4.224, 6.296, -8.831], [4.222, 3.774, -8.832], [0.809, 3.78, -8.832], [3.868, 2.515, -8.02], [1.169, -0.005, -8.021], [1.164, 2.519, -8.023], [3.871, 5.036, -8.023], [1.172, 5.037, -8.024], [3.869, 0.002, -8.021], [2.515, 2.515, -7.22], [2.52, 5.036, -7.216], [2.519, 0.001, -7.217], [-0.0, 2.519, -7.024], [5.037, 7.551, -7.027], [5.039, 5.036, -7.029], [2.517, 3.774, -6.293], [2.52, 1.26, -6.288], [2.521, 6.295, -6.289], [5.036, 1.258, -6.177], [0.0, 3.778, -6.177], [5.036, 6.293, -6.176], [1.274, 1.258, -5.341], [3.761, 3.774, -5.342], [3.764, 1.26, -5.34], [1.275, 3.776, -5.342], [1.276, 6.292, -5.343], [3.764, 6.292, -5.338], [1.272, -0.003, -4.452], [1.272, 2.518, -4.452], [3.762, 5.031, -4.451], [3.763, 0.0, -4.451], [3.763, 2.518, -4.451], [1.273, 5.034, -4.452], [2.518, 0.0, -3.561], [2.518, 2.518, -3.561], [2.518, 5.036, -3.561], [0.0, 0.0, -3.561], [0.0, 2.518, -3.561], [0.0, 5.036, -3.561], [2.518, 1.259, -2.67], [2.518, 3.777, -2.67], [2.518, 6.294, -2.67], [0.0, 1.259, -2.67], [0.0, 3.777, -2.67], [5.036, 6.294, -2.67], [3.777, 6.294, -1.78], [3.777, 1.259, -1.78], [3.777, 3.777, -1.78], [1.259, 6.294, -1.78], [1.259, 1.259, -1.78], [1.259, 3.777, -1.78], [3.777, 7.553, -0.89], [3.777, 2.518, -0.89], [3.777, 5.036, -0.89], [1.259, 7.553, -0.89], [1.259, 2.518, -0.89], [1.259, 5.036, -0.89], [0.0, 5.036, 0.0], [0.0, 0.0, 0.0], [0.0, 2.518, 0.0], [2.518, 5.036, 0.0], [2.518, 0.0, 0.0], [2.518, 2.518, 0.0], [0.0, 6.294, 0.89], [0.0, 1.259, 0.89], [0.0, 3.777, 0.89], [2.518, 6.294, 0.89], [2.518, 1.259, 0.89], [2.518, 3.777, 0.89], [1.259, 3.777, 1.78], [1.259, 6.294, 1.78], [1.259, 1.259, 1.78], [3.777, 3.777, 1.78], [3.777, 6.294, 1.78], [3.777, 1.259, 1.78], [1.259, 5.036, 2.67], [1.259, 7.553, 2.67], [1.259, 2.518, 2.67], [3.777, 5.036, 2.67], [3.777, 7.553, 2.67], [3.777, 2.518, 2.67], [2.518, 2.518, 3.561], [2.518, 5.036, 3.561], [2.518, 0.0, 3.561], [5.036, 2.518, 3.561], [5.036, 5.036, 3.561], [5.036, 0.0, 3.561], [2.517, 1.259, 4.445], [2.518, 3.776, 4.446], [2.516, 6.295, 4.445], [0.0, 3.777, 4.456], [0.001, 1.258, 4.456], [-0.001, 6.295, 4.456], [3.762, 3.774, 5.342], [1.274, 1.259, 5.341], [3.762, 1.259, 5.341], [1.274, 3.777, 5.342], [3.76, 6.295, 5.34], [1.272, 6.295, 5.342], [1.275, 2.517, 6.231], [3.763, 2.517, 6.233], [1.275, 7.554, 6.231], [1.273, 5.036, 6.231], [3.763, 5.036, 6.23], [3.761, -0.0, 6.23], [0.002, 2.518, 7.068], [-0.0, 7.553, 7.065], [-0.0, 5.035, 7.068], [2.519, 2.519, 7.179], [2.518, 5.033, 7.177], [2.518, 7.554, 7.179], [-0.001, 6.294, 7.916], [-0.0, 1.258, 7.917], [0.001, 3.777, 7.919], [2.519, 1.259, 8.107], [2.52, 3.777, 8.107], [2.517, 6.293, 8.103], [3.865, 6.292, 8.909], [3.868, 3.778, 8.914], [3.869, 1.262, 8.912], [1.171, 3.774, 8.913], [1.169, 1.264, 8.912], [1.168, 6.292, 8.909], [4.223, -0.001, 9.716], [0.812, 0.001, 9.716], [4.223, 5.037, 9.724], [0.809, 5.034, 9.719], [0.815, 2.518, 9.729], [4.228, 2.52, 9.724], [3.797, 7.549, 10.723], [1.237, -0.0, 10.723], [3.793, 5.038, 10.729], [1.234, 5.035, 10.726], [1.242, 2.517, 10.735], [3.798, 2.522, 10.729], [2.704, 4.459, 13.399], [2.705, 0.69, 13.397], [4.075, 6.351, 14.29], [4.078, 2.574, 14.292], [0.656, 4.463, 14.576], [0.656, 0.688, 14.574], [3.118, 6.351, 16.602], [3.116, 2.574, 16.604], [1.579, 4.462, 17.302], [1.58, 0.685, 17.302], [0.008, 2.575, 17.936], [0.01, 6.352, 17.934], [2.548, 4.462, 19.711], [2.548, 0.684, 19.712], [4.123, 2.573, 20.396], [4.123, 6.35, 20.396], [0.66, 4.463, 21.081], [0.661, 0.685, 21.082], [3.204, 2.574, 22.864], [3.202, 6.349, 22.865], [1.629, 4.461, 23.485], [1.63, 0.684, 23.486]]}}], "notes_on_the_results": {"notes": ["at hole barriers under 0.59 eV the Fermi level is inside r²SCAN's own valence band, whose holes may hold the barrier up"]}, "run_times": ["structure search with the learned potential PET-MAD, 2 runs (172 to 174 atoms): 1,225 to 1,401 s each on 16 vCPUs (AMD EPYC).", "r²SCAN relaxation in our DFT code (174 atoms): 363 s on 16 vCPUs (Intel Xeon).", "r²SCAN single point in our DFT code (174 atoms): 869 s on 16 vCPUs (Intel Xeon)."]}